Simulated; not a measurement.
{"formula": "SrRhPtGa2", "space_group": "P4/nmm", "property": "plasma frequency and Fermi velocity", "method": {"name": "r²SCAN", "program": "The DFT code and BoltzTraP2 26.3.1", "known_error": "In our tests on 28 metals, its plasma frequencies missed the measured ones by 13% in the median and were mostly too high, most of all in the magnets Fe and FeSn, at 1.7 and 2.6 times the measured."}, "notes": ["BoltzTraP2 interpolated the bands from 276 irreducible k-points. The sums over the Fermi surface are at 300 K, without spin–orbit coupling. The plasma frequency is Drude's, unscreened. All electrons are taken to have one mean free path λ, which isn't calculated. Correlations that make electrons heavier are left out."], "structure": {"origin_choice": 2, "cell": {"a": 4.374, "c": 10.12}, "sites": [["Sr", "2c", 0.25, 0.25, 0.2394], ["Rh", "2a", 0.75, 0.25, 0], ["Pt", "2c", 0.25, 0.25, 0.629], ["Ga", "2b", 0.75, 0.25, 0.5], ["Ga", "2c", 0.25, 0.25, 0.8836]], "relaxed_in": "r²SCAN", "starting_structure": "a calculated one from the Open Quantum Materials Database"}, "values": {"plasma_frequency_eV": 4.41, "rms_fermi_velocity_1e5_m_per_s": 6.05, "resistivity_times_mean_free_path_1e-16_ohm_m2": 15.8, "lowest_plasma_frequency_eV": 3.16, "highest_plasma_frequency_eV": 4.91, "resistivity_times_mean_free_path_along_best_axis_1e-16_ohm_m2": 12.8, "resistivity_times_mean_free_path_along_worst_axis_1e-16_ohm_m2": 30.4}, "ground_state": {"method": "r²SCAN", "program": "dft", "energy_above_hull_meV_per_atom": 0, "magnetic_order": "none"}, "notes_on_the_results": {"notes": ["The plasma frequency is 4.91 eV in the ab plane and 3.16 along c, with a root mean square of 4.41. On their own k-mesh, these sums have 0.39 states per eV and atom at the Fermi level.", "The resistivity times λ is 12.8 × 10⁻¹⁶ Ω m² in the ab plane and 30.4 along c, with a harmonic mean of 15.8."]}, "run_times": {"this_property": ["r²SCAN single point with band energies (10 atoms, 256 k-points, bands at 50 k-points): 20 s on 4 vCPUs (AMD EPYC).", "r²SCAN single point with band energies, 4 runs (10 atoms, 256 k-points): from 12 s (bands at 126 k-points) to 19 s (bands at 320 k-points) on 16 vCPUs (AMD EPYC), summing to 57 s.", "BoltzTraP2, band interpolation and Boltzmann transport, 3 runs (10 atoms, 7 bands): from 4 s (50 irreducible k-points) to 6 s (276 irreducible k-points) on 4 vCPUs (AMD EPYC), summing to 14 s.", "Together these used 17 vCPU-minutes."]}}